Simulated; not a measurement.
{"formula": "Rb2GeSi3O9", "space_group": "P6_3/m", "property": "lattice thermal conductivity", "of": {"temperature_K": 600}, "method": {"name": "the phonons' Boltzmann equation with three-phonon, four-phonon and isotope scattering, and wave-like tunnelling between branches, on forces from r²SCAN", "program": "The DFT code, phono3py 4.13 and FourPhonon 1.3, with our own scripts for the force constants", "known_error": "In our test of r²SCAN near 300 K on 44 crystals that are bonded in three dimensions, it lay typically 13% above single crystals' measured values and 50% above polycrystals', and one in ten was off by a factor of 2."}, "notes": ["The crystal is taken as perfectly ordered, and any mixing of its elements on one kind of site, as in a solid solution, would usually lower the conductivity, and greatly if their masses differ widely.", "The conductivity is a mean over directions, for the perfect lattice as it is at 0 K, whether or not that survives to this temperature.", "The force constants were fitted to the forces in 48 randomly displaced supercells, with Born charges found by perturbation theory with r²SCAN.", "The strongest bonds set the cubic forces' share, which says little of a loosely held atom.", "The carriers' medians are weighted by the heat that each mode carries, and that of the free path needn't be the product of the other two. These medians follow whichever modes still carry the heat, so more scattering can raise them.", "Branches are counted from the lowest at each wavevector.", "The phonons' mesh has 245 wavevectors, and a listed mode's share of the heat is that of all its equivalent wavevectors together. The modes nearest Γ also stand for the longer waves that the mesh misses, so their shares, and those of the lowest frequencies, depend on the mesh. The four-phonon rates are sampled at random, so the lifetime and share of a mode that is scattered mostly that way can be far off.", "Tunnelling between branches is in the conductivity, and is left out of the shares of the heat and of the medians.", "An element's sites are numbered in the order in which the structure lists them.", "Wavevectors q are in the reciprocal axes of the conventional cell.", "The remaining notes are on the crystal's structure and ground state.", "The gap in r²SCAN is typically 20 to 30% too narrow, by our tests."], "values": {"conductivity_W_per_m_K": 2.5, "conductivity_by_axis_W_per_m_K": {"a": 2.1, "b": 2.1, "c": 3.2}, "isotopically_pure_conductivity_W_per_m_K": 2.5, "conductivity_in_100_nm_grains_W_per_m_K": 2.2, "conductivity_by_axis_within_one_100_nm_grain_W_per_m_K": {"a": 1.8, "b": 1.8, "c": 2.9}, "frequency_below_which_heat_is_carried_in_100_nm_grains_cm-1": {"50%": 82, "90%": 412}, "percent_of_heat_by_the_lowest_three_branches_in_100_nm_grains": 48, "lattice_thermal_diffusivity_mm2_per_s": 0.89, "isochoric_heat_capacity_MJ_per_m3_K": 2.76, "heat_carriers": {"median_free_path_nm": 11, "median_speed_km_per_s": 3.1, "median_lifetime_ps": 4.3, "percent_of_heat_capacity_that_carries_half_the_heat": 0.7}, "frequency_below_which_heat_is_carried_cm-1": {"50%": 66, "90%": 368}, "percent_of_heat_by_frequency_cm-1": {"0 to 100": 60, "100 to 200": 16, "200 to 300": 8, "300 to 400": 7, "400 to 500": 3, "500 to 600": 1, "over 600": 4}, "percent_of_heat_by_branch": {"1": 14, "2": 25, "3": 18, "4": 1, "5": 1, "6": 1, "7 to 90": 41}, "modes_that_carry_the_most_heat": [{"branch": 2, "at": "q = (1/7, 0, 1/5)", "equivalent_wavevectors": 12, "frequency_cm-1": 42, "speed_km_per_s": 3.6, "lifetime_ps": 14, "percent_of_heat": 8.3}, {"branch": 3, "at": "q = (1/7, 0, 0)", "equivalent_wavevectors": 6, "frequency_cm-1": 51, "speed_km_per_s": 6.0, "lifetime_ps": 7.0, "percent_of_heat": 7.0}, {"branch": 2, "at": "q = (1/7, 0, 0)", "equivalent_wavevectors": 6, "frequency_cm-1": 32, "speed_km_per_s": 3.8, "lifetime_ps": 16, "percent_of_heat": 6.4}, {"branch": 3, "at": "q = (1/7, 0, 1/5)", "equivalent_wavevectors": 12, "frequency_cm-1": 66, "speed_km_per_s": 5.1, "lifetime_ps": 4.3, "percent_of_heat": 5.3}, {"branch": 1, "at": "q = (1/7, 0, 1/5)", "equivalent_wavevectors": 12, "frequency_cm-1": 40, "speed_km_per_s": 3.4, "lifetime_ps": 8.1, "percent_of_heat": 4.4}, {"branch": 3, "at": "q = (0, 0, 1/5)", "equivalent_wavevectors": 2, "frequency_cm-1": 50, "speed_km_per_s": 6.6, "lifetime_ps": 9.9, "percent_of_heat": 3.7}, {"branch": 1, "at": "q = (1/7, 0, 0)", "equivalent_wavevectors": 6, "frequency_cm-1": 29, "speed_km_per_s": 3.4, "lifetime_ps": 7.1, "percent_of_heat": 2.3}, {"branch": 2, "at": "q = (1/7, 1/7, 1/5)", "equivalent_wavevectors": 12, "frequency_cm-1": 57, "speed_km_per_s": 3.0, "lifetime_ps": 5.8, "percent_of_heat": 2.0}], "heat_capacity_weighted_anharmonic_linewidth_percent_of_frequency": 3.6, "cubic_forces_at_classical_thermal_displacements_percent_of_harmonic": 20, "four_phonon_percent_of_heat_carrying_phonons_scattering": 16, "tunnelling_percent_of_conductivity": 30}, "structure": {"cell": {"a": 6.828, "c": 9.753}, "sites": [["Rb", "4f", "1/3", "2/3", 0.0595], ["Ge", "2b", 0, 0, 0], ["Si", "6h", 0.3728, 0.1392, 0.25], ["O", "6h", 0.4988, 0.4175, 0.25], ["O", "12i", 0.034, 0.7919, 0.6092]], "relaxed_in": "r²SCAN", "starting_structure": "a calculated one from the Materials Cloud three-dimensional crystals database, as copied in the data set Massive Atomic Diversity"}, "ground_state": {"method": "r²SCAN", "program": "dft", "energy_above_hull_meV_per_atom": 0, "magnetic_order": "none"}, "notes_on_the_results": {"notes": ["The conductivity would be 15% higher without four-phonon scattering, and unchanged in the relaxation-time approximation.", "Our own correction for the longest sound waves, which phono3py's mesh samples poorly, gives 11% of the conductivity.", "The grains' walls are taken to scatter every phonon. The conductivity in grains includes 0.75 W/(m K) of tunnelling, which was calculated again with the walls' scattering added to the modes' widths. The values by axis within one grain include tunnelling.", "Tunnelling isn't calculated again for the mean values without four-phonon scattering and with one isotope of each element, but is held at 0.75 W/(m K).", "By the fitted force constants, the lowest optical mode at Γ is 80 cm⁻¹, moving the atoms mostly perpendicular to c, with 97% of its kinetic energy on Rb; and the lowest mode of the waves that double the cell, at A, is 62 cm⁻¹, moving the atoms mostly perpendicular to c, with 64% of its kinetic energy on Rb and 17% on O (12% on O2). A mode can be low because its atoms are heavy, so these shares needn't show which atom is held most loosely.", "A separate calculation of its harmonic spectrum, by frozen waves, found no imaginary mode at its own wavevectors."]}, "run_times": {"this_property": ["Drawing of randomly displaced supercells: 2 s on 4 vCPUs (AMD EPYC).", "r²SCAN single point, 42 runs: from 9 s (150 atoms, 1 k-point) to 28 s (150 atoms, 6 k-points) on 16 vCPUs (AMD EPYC), summing to 9.5 min.", "r²SCAN single point, 10 runs: from 12 s (90 atoms, 1 k-point) to 21 s (120 atoms, 1 k-point) on 4 vCPUs (AMD EPYC), summing to 2.7 min.", "r²SCAN DFPT permittivity and Born charges with their ground state (30 atoms, 48 k-points, further k-points of its own for the field's response): 17 s on 16 vCPUs (AMD EPYC).", "phono3py and FourPhonon, phonon Boltzmann transport with three-phonon scattering and randomly sampled four-phonon processes, after a fit of force constants to given forces (30 atoms, 245 three-phonon q-points): 5.3 min on 16 vCPUs (AMD EPYC).", "Together these used 4.2 vCPU-hours."]}}